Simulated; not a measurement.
{"material": "amorphous Si₉₀Ta₁₀ oxide", "family": "silicate, aluminate and oxynitride glasses", "design": {"Al": 0, "Mg": 0, "Sr": 0, "La": 0, "Y": 0, "Sc": 0, "Ta": 10, "Ti": 0, "nitrogen": 0}, "nominal_atomic_percent": {"Si": 29.51, "Ta": 3.28, "O": 67.21}, "method": "A learned potential (a NEP fitted to r²SCAN) cooled 16 melts of about 400 atoms from 4090 K at 7 K/ps in LAMMPS. Anions were kept from pairing in the melts, and any percentage of N in the name is of the anions. The densities and neighbours are the potential's, at 300 K, over the 16 that stayed amorphous. The mean coordination counts the anions around a cation, which lie within 2.1 Å of Si and 2.6 Å of Ta. The neighbours are counted in the same way. The rest are means over small cells, which the potential quenched faster. r²SCAN in the DFT code relaxed the atoms without spin, in a cell whose volume the potential had set, and HSE06 was run on the result. A gap lies between a cell's highest filled and lowest empty levels at Γ, so tail and defect states count. The formation energy is from the elements' crystals and O₂ and N₂ molecules, with no correction. The quench is many orders of magnitude faster than any real melt's, and the glass has no hydrogen or pores, so a deposited film may be denser or lighter. This composition may crystallise or unmix when it is really melted.", "check_against_measurements": {"summary": "This method's density was compared with 56 measurements on bulk silicate, aluminate and oxynitride glasses, of which 23 were new after the potential's last refit. It was 4% low on average and 11% low at worst, in the only glass with Ta, and a change between two glasses was off by 3.7% (root mean square). Only one glass had Ti, and every one with nitrogen also had Mg, Sr, Sc, Y or La. The number density is the same quantity over the known mean mass, so it has the same errors. No deposited film was compared, and nor was any gap, formation energy or coordination number.", "properties": {"density": {"bar": "met", "least_change_taken_as_resolved": "8%"}, "number density": {"bar": "met", "least_change_taken_as_resolved": "8%"}}}, "density_g_per_cm3": {"mean": 2.685, "standard_error": 0.022}, "atoms_per_nm3": {"mean": 64.715, "standard_error": 0.427}, "mean_coordination": {"mean": 4.102, "standard_error": 0.003}, "formation_energy_ev_per_atom": {"mean": -2.919, "standard_error": 0.005}, "r2scan_gap_ev": {"mean": 4.609, "standard_error": 0.231}, "hse06_gap_ev": {"mean": 5.799, "standard_error": 0.232}, "each_glass_density_g_per_cm3": [2.778, 2.602, 2.721, 2.45, 2.646, 2.667, 2.818, 2.721, 2.759, 2.666, 2.624, 2.652, 2.638, 2.69, 2.769, 2.755], "neighbours": {"Si": {"O": {"number": 4.001, "distance_angstrom": 1.624}}, "Ta": {"O": {"number": 5.01, "distance_angstrom": 1.939}}}, "small_cells": {"asked": 6, "relaxed": 6, "with_hse06": 6, "whose_relaxation_ended_early": 0, "with_crystalline_order": 0}, "run_times": ["a learned potential's quench at 7 K/ps in LAMMPS, 4 melts to a run, 4 runs (399 to 400 atoms): 3,918 to 4,091 s each on 4 vCPUs (AMD EPYC).", "a learned potential's quench of 6 small cells in LAMMPS (79 atoms): 234 s on 4 vCPUs (AMD EPYC).", "r²SCAN relaxation, 6 runs (79 to 80 atoms): 27 to 50 s each on 16 vCPUs (AMD EPYC, Intel Xeon).", "r²SCAN single point, 6 runs (79 to 80 atoms): 5 to 23 s each on 16 vCPUs (AMD EPYC, Intel Xeon).", "HSE06 single point, 6 runs (79 to 80 atoms): 12 to 24 s each on 16 vCPUs (AMD EPYC)."]}